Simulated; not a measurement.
{"formula": "YRh", "space_group": "Pm-3m", "property": "surface energy and work function", "of": {"face": "(1 1 0)", "termination": "YRh, with YRh at 2.42 Å beneath it as cut"}, "method": {"name": "r²SCAN on a slab", "program": "dft", "known_error": "In our r²SCAN tests, work functions were 0.2 eV too low on average and up to 0.7 (37 faces of 16 crystals), and five elements' mean surface energies within 21% of measurement; compounds' are untested."}, "notes": ["The surface stress is rough: in our test on one face of a metal, it went from 0.8 to 1.9 N/m with the mesh and the thickness.", "The cut breaks 24.2 Y–Rh (2.96 Å), 12.1 Rh–Rh (3.42 Å) and 12.1 Y–Y (3.42 Å) bonds per nm², for the two new faces together.", "The slab is bare and stoichiometric. A learned potential (PET-OMat) chose its cut and starting positions, from which r²SCAN relaxed it. A reconstruction may have been missed, and no other thickness was tried."], "structure": {"cell": {"a": 3.416}, "sites": [["Y", "1a", 0, 0, 0], ["Rh", "1b", 0.5, 0.5, 0.5]], "relaxed_in": "r²SCAN", "starting_structure": "a measured one from the Crystallography Open Database", "slab": {"atoms": 12, "thickness_A": 14.5, "surface_cell": {"a": 3.42, "b": 4.83, "gamma": 90.0}}}, "values": {"surface_energy_J_per_m2": 1.41, "work_function_eV": 3.59, "tensile_surface_stress_averaged_over_directions_N_per_m": 2.4, "outer_atoms_move_out_from_slab_middle_A": {"Y": 0.06, "Rh": -0.21}}, "ground_state": {"method": "r²SCAN", "program": "dft", "energy_above_hull_meV_per_atom": 0, "magnetic_order": "none"}, "run_times": {"this_property": ["The learned potential PET-OMat, first guess at the structure, which DFT may not use (2 atoms): 9 s on 4 vCPUs (AMD EPYC).", "The learned potential PET-OMat, screening and relaxations of candidate slabs, 3 runs (at most 112 atoms): from 14 s (1 face) to 29 s (7 faces) on 16 vCPUs (Intel Xeon), summing to 68 s.", "r²SCAN relaxation in a fixed cell, 5 runs (cell with vacuum): from 11 s (10 atoms, 121 k-points, 4 steps) to 36 s (20 atoms, 64 k-points, 4 steps) on 16 vCPUs, summing to 1.7 min.", "r²SCAN relaxation in a fixed cell (32 atoms, 40 k-points, cell with vacuum, 5 steps): 4 s on one H100 GPU.", "r²SCAN single point, 7 runs: from 15 s (4 atoms, 2,736 k-points) to 1.7 min (4 atoms, 2,772 k-points) on 4 vCPUs, summing to 4.6 min.", "r²SCAN single point, 4 runs (cell with vacuum): from 16 s (16 atoms, 144 k-points) to 36 s (32 atoms, 84 k-points) on 16 vCPUs (AMD EPYC), summing to 95 s.", "Together these used 90 vCPU-minutes and 4 s of an H100.", "These runs were for 6 cuts of its faces together."]}}